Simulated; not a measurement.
{"step": "acac* → CH3C(O)CHC(CH2)O* + H*", "abbreviations": {"acac": "acetylacetonate, C5H7O2"}, "face": "θ-CuAl₂(101)", "about": "Part of a network of reactions for the thermal atomic layer deposition of CuAl2 on itself. The slab was cut from the crystal at rev-vdW-DF2's lattice (a = 6.044, c = 4.870 Å), and is 6.3 Å thick, with its lowest 42% of atoms held and Al and Cu outermost. In rev-vdW-DF2 its surface energy is 20% above that of the lowest face that was tried, (001), at chemical potentials midway between those of the film's equilibria with its two neighbouring solids. In rev-vdW-DF2's tests of this slab with Cl, CO and an adatom, a finer k-mesh than the energies' moved an energy of adsorption by up to 0.03 eV (2.5%), a wider cell (where the site was the same) by 0.01 eV (1.1%), and more held layers by 0.11 eV (10.4%), where the percentages are of those energies' mean size. By rev-vdW-DF2's static energies this ending would take up more Al even at the film's Al-poor limit, so a lone fragment here binds to a face that would probably be partly covered. The film is taken to be this form of the crystal, though it may grow in another, or be amorphous.", "method": "Plane-wave PAW DFT in our DFT code. rev-vdW-DF2 made the structures and vibrations, from starts that learned potentials proposed, and r²SCAN+rVV10, optB88-vdW and RPBE are single points on those structures. optB88-vdW is close kin to rev-vdW-DF2, so their agreement shows little, and RPBE has no dispersion, so it binds large fragments too weakly. A star marks what is adsorbed. Each fragment is alone in its cell on a clean face, where a film that grows is crowded and rough. Energies are electronic, with no zero-point energy unless they say so. The slab is Al48Cu24, with its lowest 30 atoms held, in a cell of 1.41 nm² by 25 Å, with a dipole correction. Its k-mesh is 2×2 shifted for structures and 3×3 shifted for energies, which are extrapolated from a Gaussian smearing of 0.2 eV. Each energy had a search for lower electronic states. rev-vdW-DF2's also tested for a magnet, and the other methods have spin only where it found one. Wavenumbers are with the slab held still, so by the reduced mass the stretch of a bond to one of its atoms is too low, by up to about half where that atom is much the lighter. Reactants and products are each at their lowest found, and apart, from runs that aren't among those timed here. Atoms count as bonded within 1.22 times the sum of their covalent radii plus 0.1 Å, and hollows of different stacking aren't told apart.", "search": "The learned potential PET-MAD began 18 scans and 40 guesses with the bonds half made, and refined the lowest, which it also tried at 24 other places. Another learned potential climbed from 32 copies of the lowest tops. DFT tried 4 of the lowest paths, and a lower one may exist. Moves between sites and conformers are taken to be faster than the step. One calculator jumped between all these structures, which is the likely cause of any warning on its trajectory's energy.", "known_errors": ["Against 15 barriers of small molecules on Ru, Rh, Ir and NiAl, derived from measurements (three are those of functionals that match molecular beams, one of them RPBE), the mean absolute error was 0.41 eV (46% of the mean size) in rev-vdW-DF2, 0.50 (55%) in r²SCAN+rVV10, 0.35 (39%) in optB88-vdW and 0.16 (18%) in RPBE. On average rev-vdW-DF2 put the 7 from the gas 0.56 eV (77%) too low, the 5 splittings on the surface 0.29 eV (31%) too low and the 3 recombinations 0.28 eV (22%) too high. In rev-vdW-DF2, 29 differences between them of over 0.2 eV (0.87 on average) were 58% off, and 86% had the right sign. So rev-vdW-DF2 missed our pass mark (0.2 eV and 25%, with differences under 50% off and 85% right in sign). RPBE met it. Trends between faces are barely tested. No measured case had a halogen, a precursor or a large ligand, or was on Mo or a silicide.", "A random 162 steps were searched again on PET-MAD alone, about three times as hard and from another seed. In rev-vdW-DF2 its top was over 0.1 eV lower (about 14% of a typical barrier) in 24, and that much higher in 11. Only 10 of the lower ones were converged saddles that lead to the products, and those were at most 0.5 eV lower.", "As a test of the program alone, VASP made r²SCAN+rVV10 single points on the same structures for 1099 steps of smaller fragments without spin. Its barriers differed from our DFT code's by a mean 0.004 eV (0.6% of their mean size), and by at most 0.03."], "outcome": "The top is a saddle that was converged on DFT's forces, with a negative curvature along its mode. DFT relaxations from its two sides gave the structures before and after it. Those could stop at 0.05 eV/Å, so either may be a shelf and no true minimum.", "top_above_the_reactants_eV": {"rev-vdW-DF2": 1.04, "r²SCAN+rVV10": 1.05, "optB88-vdW": 1.06, "RPBE": 1.29, "range": "0.25 eV, 23% of their mean size (0.02 eV without RPBE)"}, "reaction_energy_eV": {"rev-vdW-DF2": 0.11, "r²SCAN+rVV10": 0.02, "optB88-vdW": 0.16, "RPBE": 0.54, "range": "0.52 eV, 251% of their mean size (0.14 eV without RPBE)", "signs": "too near zero to tell"}, "rates": {"about": "By transition-state theory, at kT/h over the highest in free energy of the top and the two sides, with no tunnelling, diffusion or count of equivalent paths. Where two fragments meet, a constant is per site, and is to be multiplied by both coverages. The adsorbate's atoms vibrate harmonically on a rigid slab, with imaginary modes and those under 50 cm⁻¹ raised to that, which understates the entropy of what is loosely bound.", "°C": [200, 300, 400], "forward": {"rev-vdW-DF2_zero_point_change_to_the_top_eV": -0.19, "rev-vdW-DF2_prefactor_over_the_top_at_300_°C_per_s": "5.8e+11", "log10_rate_constant_per_s": {"rev-vdW-DF2": [2.7, 4.3, 5.5], "r²SCAN+rVV10": [2.6, 4.2, 5.4], "optB88-vdW": [2.5, 4.1, 5.3], "RPBE": [0.1, 2.1, 3.6], "range": [2.6, 2.2, 1.9], "range_without_RPBE": [0.2, 0.2, 0.2]}}, "backward": {"rev-vdW-DF2_zero_point_change_to_the_top_eV": -0.06, "rev-vdW-DF2_prefactor_over_the_top_at_300_°C_per_s": "2.7e+13", "log10_rate_constant_per_s": {"rev-vdW-DF2": [4.1, 5.8, 7.0], "r²SCAN+rVV10": [3.0, 4.9, 6.2], "optB88-vdW": [4.4, 6.0, 7.2], "RPBE": [6.0, 7.4, 8.3], "range": [3.0, 2.5, 2.1], "range_without_RPBE": [1.4, 1.1, 1.0]}}}, "in_rev-vdW-DF2": {"apart": {"acac*": "O to 1 Al (×2)", "CH3C(O)CHC(CH2)O*": "C to 1 Al; O to 2 Al; C to 1 Cu; O to 1 Al", "H*": "H to 1 Al and 1 Cu"}, "along_the_path": {"before": {"eV_against_the_top_on_the_structures_mesh": -1.07, "parting_C1–H2_Å": 1.1, "bonded": "O to 1 Al (×2)"}, "top": {"eV_against_the_top_on_the_structures_mesh": 0.0, "parting_C1–H2_Å": 1.7, "bonded": "H to 1 Al and 1 Cu; O to 1 Al; O to 1 Al and 1 Cu"}, "after": {"eV_against_the_top_on_the_structures_mesh": -0.66, "parting_C1–H2_Å": 3.56, "bonded": "H to 1 Al and 1 Cu; O to 2 Al; O to 1 Al and 1 Cu"}}, "at_the_top": {"bonds_to_the_slab_Å": {"H2–Cu(s)": [1.81], "H2–Al(s)": [1.97], "O6–Al(s)": [1.81], "O14–Al(s)": [1.84], "O14–Cu(s)": [2.23]}, "own_bonds_Å": {"C1–C5": 1.39, "C5–O6": 1.34, "C5–C7": 1.43, "C7–C9": 1.37, "C9–C10": 1.49, "C9–O14": 1.35}, "bader_charge_e": -1.77, "bader_charges_e": {"C1": -0.08, "C5": 0.6, "O6": -1.36, "C7": -0.04, "C9": 0.56, "C10": 0.03, "O14": -1.33}, "work_function_eV": {"clean": 4.6, "with_it": 4.14}, "d_band_centre_of_the_bonded_atoms_when_clean_eV": -3.3, "largest_move_of_a_slab_atom_Å": 0.34, "wavenumbers_cm-1": "911i 59 72 118 135 174 181 211 234 264 304 400 463 518 558 605 637 676 754 801 888 899 950 978 1007 1010 1017 1154 1273 1323 1353 1364 1408 1423 1486 1546 2917 2970 3044 3044 3103 3136", "structure_Å": "C1 0.00 0.00 2.63; H2 0.89 0.17 1.19; H3 -0.38 1.01 2.50; H4 0.74 -0.15 3.42; C5 -0.81 -1.06 2.24; O6 -1.68 -0.84 1.25; C7 -0.68 -2.38 2.79; H8 -0.03 -2.49 3.66; C9 -1.42 -3.47 2.42; C10 -1.41 -4.76 3.18; H11 -1.08 -5.58 2.53; H12 -0.76 -4.70 4.06; H13 -2.44 -5.00 3.50; O14 -2.21 -3.49 1.33; Cu(s) 1.80 -0.51 -0.22; Al(s) 0.50 1.59 -0.11; Al(s) -2.49 -2.07 0.19; Cu(s) -1.19 -4.54 -0.35"}}, "run_times": ["a search for a fragment's poses with the learned potential PET-MAD (86 atoms): 931 s on 16 vCPUs (Intel Xeon).", "a search for a step's saddles with the learned potential PET-MAD (86 atoms): 1,314 s on 16 vCPUs (AMD EPYC).", "rev-vdW-DF2 search for a saddle and its ends in our DFT code, with the learned potential PET-MAD choosing the steps, 2 runs (86 atoms): 446 to 1,291 s each on 16 vCPUs (AMD EPYC, Intel Xeon).", "rev-vdW-DF2 relaxation of a slab in our DFT code (72 atoms): 53 s on 16 vCPUs (Intel Xeon).", "rev-vdW-DF2 single point on a slab in our DFT code, with a search for lower electronic states, 3 runs (72 to 86 atoms): 18 to 344 s each on 16 vCPUs (AMD EPYC, Intel Xeon).", "r²SCAN+rVV10 single point on a slab in our DFT code, with a search for lower electronic states, 2 runs (72 to 86 atoms): 128 to 322 s each on 16 vCPUs (AMD EPYC, Intel Xeon).", "optB88-vdW single point on a slab in our DFT code, with a search for lower electronic states, 2 runs (72 to 86 atoms): 32 to 50 s each on 16 vCPUs (AMD EPYC, Intel Xeon).", "RPBE single point on a slab in our DFT code, with a search for lower electronic states, 2 runs (72 to 86 atoms): 27 to 57 s each on 16 vCPUs (AMD EPYC, Intel Xeon).", "searches for saddles and their ends with a learned potential, and not DFT (86 atoms): 27 s on one shared H100.", "rev-vdW-DF2 force constants of an adsorbate by finite differences in our DFT code, 3 runs (86 atoms): 362 to 737 s each on 16 vCPUs (AMD EPYC, Intel Xeon)."]}